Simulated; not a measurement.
{"formula": "KCoFe2Cl8", "space_group": "P1", "property": "refractive index and optical absorption", "method": {"name": "r²SCAN+U+rVV10 by independent particles, moved to HSE06's gap, without excitons, local fields, phonons or spin–orbit coupling", "program": "dft", "known_error": "We have no test on magnets, and in our tests on 54 other crystals with direct gaps over 1.2 eV, it missed the refractive index measured below the gap by 3% on average."}, "notes": ["In a magnet one shift for all transitions is crude, and those within an ion's own shell, which colour many such crystals, are missing.", "The onsets share the error of HSE06's gap. In our tests on 44 magnetic insulators of 3d metals, HSE06 missed the measured gap, mostly an edge of absorption, by 0.7 eV on average, and was usually too wide.", "Coordinates of k are in the reciprocal axes of the conventional cell.", "The remaining notes are on the crystal's structure and ground state.", "In our tests on five chlorides and bromides, the gap in r²SCAN with a U was up to 1.5 eV too narrow.", "r²SCAN+U+rVV10 can choose the wrong magnetic order, or give one to a crystal that really has none.", "With a U, an order of the d orbitals can distort a crystal far more than it really does."], "structure": {"cell": {"a": 6.043, "b": 6.105, "c": 8.87, "alpha": 83.94, "beta": 84.5, "gamma": 70.5}, "sites": [["K", "1a", 0, 0, 0], ["Co", "1a", 0.0308, 0.9688, 0.4818], ["Fe", "1a", 0.3949, 0.3357, 0.2721], ["Fe", "1a", 0.6352, 0.57, 0.7019], ["Cl", "1a", 0.2426, 0.699, 0.7006], ["Cl", "1a", 0.2646, 0.2028, 0.5062], ["Cl", "1a", 0.278, 0.7459, 0.2854], ["Cl", "1a", 0.3737, 0.2475, 0.0345], ["Cl", "1a", 0.7358, 0.6359, 0.9178], ["Cl", "1a", 0.7531, 0.1827, 0.6923], ["Cl", "1a", 0.7794, 0.7228, 0.4936], ["Cl", "1a", 0.8077, 0.245, 0.2928]], "relaxed_in": "r²SCAN+U+rVV10 (U = 2.3 eV on Co and 2.5 eV on Fe)", "starting_structure": "a calculated one from the Alexandria database"}, "values": {"refractive_index_at_long_wavelengths": 1.85, "electronic_permittivity": 3.41, "refractive_index_at_589_nm": 1.91, "refractive_index_at_589_nm_by_polarisation": {"at 47° from b": 1.9, "at 43° from a": 1.91, "at 40° from c": 1.92}, "birefringence_at_long_wavelengths": 0.037, "birefringence_at_589_nm": 0.025, "abbe_number": null, "onset_of_direct_absorption_at_1_per_μm_eV": 1.46, "onset_above_band_gap_eV": 0.15, "onset_of_direct_absorption_at_10_per_μm_eV": 3.03, "direct_absorption_at_589_nm_per_μm": 0, "efficiency_of_an_ideal_solar_cell_0.5_μm_thick_by_direct_absorption_percent": 11.5}, "ground_state": {"method": "r²SCAN+U+rVV10", "program": "dft", "energy_above_hull_meV_per_atom": 75, "magnetic_order": "ferrimagnetic"}, "notes_on_the_results": {"notes": ["Every transition is moved up by 0.54 eV, which makes the least direct gap 1.33 eV, as in HSE06. That is also its band gap, to within 0.02 eV.", "The transition across r²SCAN+U+rVV10's least direct gap, at the zone-boundary point k = (0, 0.5, 0.5), is forbidden or nearly so: its Kane energy 2|p|²/m is under 0.01 eV. No transition at that point up to 3.0 eV higher has a mean Kane energy of 1 eV.", "Some polarisation reaches 1 per μm at 1.45 eV, and at 1.63 eV all of them do, a spread of 0.18 eV. The first polarisation lies at 3° from c and the last at 33° from a, 59° apart. In between, the strongest absorption falls back to 1.4 per μm, at 1.56 eV.", "Up to 8 eV, the mean ε₂, smoothed by 0.1 eV, has 5 peaks, of which the lowest in energy and the most prominent are 0.27 at 1.6 eV, 1.1 at 3.1 eV, 1.7 at 3.8 eV and 1.6 at 5.6 eV.", "The mean index rises by 0.1429 from 656 to 486 nm, for an Abbe number of 6.4, which doesn't count, since the crystal absorbs at or near those wavelengths.", "Sunlight (AM1.5G) offers 35.6 mA/cm² above the band gap of 1.31 eV, of which a film 500 nm thick on a mirror, with no reflection at its front, absorbs 12.6. With only the radiative loss of a perfect absorber with that gap, a film's efficiency would be 11.5%.", "The remaining notes are on the crystal's structure and ground state.", "The crystal's relaxation began in space group C2/m with 12 atoms in the primitive cell, and didn't keep that symmetry."]}, "run_times": {"this_property": ["HSE06 single point with band energies (12 atoms, 24 k-points, bands at 6 k-points, spin-polarised): 56 s on 16 vCPUs (Intel Xeon).", "r²SCAN+U+rVV10 single point with independent-particle optics (12 atoms, 144 k-points, 72-point k-mesh for the optics, 131 bands, k·p interpolation between the k-points, spin-polarised): 87 s on 16 vCPUs (Intel Xeon).", "r²SCAN+U+rVV10 single point with independent-particle optics (12 atoms, 144 k-points, 1 k-point for the optics, 34 empty bands, spin-polarised): 3.2 min on 16 vCPUs (AMD EPYC).", "Together these used 89 vCPU-minutes."]}}